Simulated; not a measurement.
{"series": "Ru(cod)(CO)3* → Ru(cyclo[CCH2CH2CHCHCH2CH2CH])(CO)3* + H* (cod is 1,5-cyclooctadiene, C8H12) on Ru(0001)", "what_changes": "the layer that covers the face", "about": "These values are gathered from the members' own records, and the series may have further members that aren't given here. A pair of members is compared in the methods that have both. The methods disagree on it if two put it in opposite orders, each by more than any stated margin, and it's otherwise too close to tell if one is within that margin. Signs are counted likewise. A percentage is null where the mean size is within the margin. Agreement between methods doesn't show that they're right.", "quantities": [{"quantity": "the top above the free molecule, in eV", "methods_and_checks": ["Plane-wave PAW DFT. rev-vdW-DF2 made the structures and vibrations, from starts that learned potentials proposed, and r²SCAN+rVV10, optB88-vdW and RPBE are single points on those structures. optB88-vdW is close kin to rev-vdW-DF2, so their agreement shows little. RPBE has no dispersion, so it binds large fragments too weakly, to the slab and to each other. A star marks what is adsorbed. Energies are electronic, with no zero-point energy unless they say so. PET-MAD ran with D3 dispersion. A covered cell keeps its whole layer, and no barrier to getting through that is counted. Against 15 barriers of small molecules on Ru, Rh, Ir and NiAl, derived from measurements (three are those of functionals that match molecular beams, one of them RPBE), the mean absolute error was 0.41 eV (46% of the mean size) in rev-vdW-DF2, 0.50 (55%) in r²SCAN+rVV10, 0.35 (39%) in optB88-vdW and 0.16 (18%) in RPBE. On average rev-vdW-DF2 put the 7 from the gas 0.56 eV (77%) too low, the 5 splittings on the surface 0.29 eV (31%) too low and the 3 recombinations 0.28 eV (22%) too high. In rev-vdW-DF2, 29 differences between them of over 0.2 eV (0.87 on average) were 58% off, and 86% had the right sign. So rev-vdW-DF2 missed our pass mark (0.2 eV and 25%, with differences under 50% off and 85% right in sign). RPBE met it. Trends between faces are barely tested. No measured case had a halogen, a precursor or a large ligand, or was on Mo or a silicide. That check is of clean faces. Among spectators only two values were checked, water's binding among O on Ru and CO's barrier to burning among O on Rh (with 0.44 of a layer, against the measured 0.5), and the mean absolute error was 0.18 eV (20% of the mean size) in rev-vdW-DF2, 0.33 (37%) in r²SCAN+rVV10, 0.18 (21%) in optB88-vdW and 0.27 (30%) in RPBE. These are too few for a pass."], "members": [{"member": "none", "rev-vdW-DF2": -3.75, "r²SCAN+rVV10": -4.44, "optB88-vdW": -3.43, "RPBE": -0.66}, {"member": "cod*, 2 in the cell, or 1.3 a nm² (cod is 1,5-cyclooctadiene, C8H12)", "note": "On the lowest proposed path DFT couldn't converge this step's saddle, so the barrier is only an estimate, which may be too high or too low. Its own record lists doubts.", "r²SCAN+rVV10": -4.15, "optB88-vdW": -3.26, "RPBE": -0.13}, {"member": "CO*, 12 in the cell, or 7.5 a nm²", "note": "Its own record lists doubts.", "rev-vdW-DF2": -3.1, "r²SCAN+rVV10": -3.63, "optB88-vdW": -2.58, "RPBE": 1.82}, {"member": "NH*, 12 in the cell, or 7.5 a nm²", "note": "Its own record lists doubts. ", "rev-vdW-DF2": -2.14, "r²SCAN+rVV10": -2.84, "optB88-vdW": -1.81, "RPBE": 1.46}, {"member": "O*, 12 in the cell, or 7.5 a nm²", "note": "Its own record lists doubts.", "rev-vdW-DF2": -2.29, "r²SCAN+rVV10": -2.91, "optB88-vdW": -1.99, "RPBE": 0.91}, {"member": "H*, 16 in the cell, or 10.1 a nm²", "note": "On the lowest proposed path DFT couldn't converge this step's saddle, so the barrier is only an estimate, which may be too high or too low. Its own record lists doubts.", "r²SCAN+rVV10": -3.65, "optB88-vdW": -2.7, "RPBE": 0.1}]}]}